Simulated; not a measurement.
{"formula": "KSb5S8", "space_group": "Pc", "property": "cell", "units": {"volume": "Å³ per atom", "a": "Å", "b": "Å", "c": "Å", "β": "degrees"}, "notes": ["A calculated cell leaves out zero-point and thermal expansion, unless its method names them.", "The starting structure is a calculated one from the Materials Project, with 56 atoms in the primitive cell.", "A method without structure_from relaxed the crystal itself. Its time sums all of its runs on this crystal, with any search of magnetic orders. A method with structure_from starts from that ground state, whose runs its time leaves out, and so does one with relaxed_again_from, which then relaxes the crystal by its own method. Runs on elements and free atoms, which many crystals share, are mostly left out too. Machines differ, so like runs' times can differ severalfold. K-points are counted before symmetry."], "caution": "Some of these results are doubtful; see the notes after them.", "calculated": {"the local density approximation": [{"method": "LDA", "program": "our DFT code", "values": {"volume": 23.82, "a": 8.002, "b": 19.038, "c": 11.618, "β": 131.08}, "vCPU_hours": 2.8, "longest_run": "Our DFT code, LDA single point with band energies (56 atoms, 8 k-points, bands at 61 k-points): 2.3 min on 16 vCPUs (Intel Xeon)"}], "GGAs": [{"method": "AM05", "program": "VASP 6.6.1", "values": {"volume": 26.22, "a": 8.441, "b": 19.431, "c": 12.227, "β": 132.93}}, {"method": "BLYP", "program": "our DFT code", "caution": "Some of these results are doubtful; see the notes after them.", "values": {"volume": 34.53, "a": 9.869, "b": 20.852, "c": 13.906, "β": 137.5}, "vCPU_hours": 3.1, "longest_run": "Our DFT code, BLYP single point with band energies (56 atoms, 6 k-points, bands at 40 k-points): 2.1 min on 16 vCPUs (Intel Xeon)"}, {"method": "PBE", "program": "VASP 6.6.1", "values": {"volume": 28.05, "a": 8.761, "b": 19.709, "c": 12.634, "β": 133.93}}, {"method": "PBE", "program": "our DFT code", "values": {"volume": 28.05, "a": 8.709, "b": 19.726, "c": 12.624, "β": 133.59}, "vCPU_hours": 2.6, "longest_run": "Our DFT code, PBE single point with band energies (56 atoms, 8 k-points, bands at 74 k-points): 2.7 min on 16 vCPUs (AMD EPYC)"}, {"method": "PBEsol", "program": "our DFT code", "values": {"volume": 24.95, "a": 8.158, "b": 19.286, "c": 11.857, "β": 131.5}, "vCPU_hours": 2.1, "longest_run": "Our DFT code, PBEsol single point with band energies (56 atoms, 8 k-points, bands at 54 k-points): 2.0 min on 16 vCPUs (AMD EPYC)"}, {"method": "PBEsol", "program": "VASP 6.6.1", "values": {"volume": 24.99, "a": 8.211, "b": 19.266, "c": 11.883, "β": 131.89}}, {"method": "revPBE", "program": "our DFT code", "caution": "Some of these results are doubtful; see the notes after them.", "values": {"volume": 36.19, "a": 9.444, "b": 21.517, "c": 14.266, "β": 135.65}, "vCPU_hours": 2.7, "longest_run": "Our DFT code, revPBE single point with band energies (56 atoms, 6 k-points, bands at 47 k-points): 2.1 min on 16 vCPUs (AMD EPYC)"}, {"method": "RPBE", "program": "our DFT code", "caution": "Some of these results are doubtful; see the notes after them.", "values": {"volume": 37.88, "a": 8.798, "b": 21.895, "c": 14.771, "β": 131.79}, "vCPU_hours": 4.2, "longest_run": "Our DFT code, RPBE single point with band energies (56 atoms, 6 k-points, bands at 48 k-points): 3.4 min on 16 vCPUs (AMD EPYC)"}], "GGAs with dispersion forces": [{"method": "BEEF-vdW", "program": "VASP 6.6.1", "values": {"volume": 29.09, "a": 8.681, "b": 20.097, "c": 12.71, "β": 132.71}}, {"method": "optB86b-vdW", "program": "VASP 6.6.1", "values": {"volume": 25.59, "a": 8.223, "b": 19.42, "c": 11.987, "β": 131.54}}, {"method": "optB88-vdW", "program": "VASP 6.6.1", "values": {"volume": 26.36, "a": 8.334, "b": 19.557, "c": 12.146, "β": 131.78}}, {"method": "PBE+D3", "program": "our DFT code", "values": {"volume": 24.85, "a": 8.107, "b": 19.271, "c": 11.826, "β": 131.14}, "vCPU_hours": 2.1, "longest_run": "Our DFT code, PBE+D3 single point with band energies (56 atoms, 8 k-points, bands at 54 k-points): 2.0 min on 16 vCPUs (AMD EPYC)"}, {"method": "rev-vdW-DF2", "program": "VASP 6.6.1", "values": {"volume": 25.76, "a": 8.257, "b": 19.442, "c": 12.026, "β": 131.65}}, {"method": "revPBE+D3", "program": "our DFT code", "values": {"volume": 23.99, "a": 7.968, "b": 19.098, "c": 11.648, "β": 130.71}, "vCPU_hours": 2.6, "longest_run": "Our DFT code, revPBE+D3 single point with band energies (56 atoms, 8 k-points, bands at 61 k-points): 2.2 min on 16 vCPUs (AMD EPYC)"}, {"method": "rVV10", "program": "VASP 6.6.1", "values": {"volume": 26.67, "a": 8.369, "b": 19.65, "c": 12.159, "β": 131.68}}, {"method": "vdW-DF-cx", "program": "VASP 6.6.1", "values": {"volume": 25.03, "a": 8.148, "b": 19.316, "c": 11.873, "β": 131.4}}, {"method": "vdW-DF2", "program": "VASP 6.6.1", "values": {"volume": 30.04, "a": 8.758, "b": 20.377, "c": 12.737, "β": 132.27}}, {"method": "vdW-DF3-opt2", "program": "VASP 6.6.1", "values": {"volume": 25.45, "a": 8.21, "b": 19.391, "c": 11.957, "β": 131.53}}], "meta-GGAs": [{"method": "LAK", "program": "VASP 6.6.1", "caution": "Some of these results are doubtful; see the notes after them.", "values": {"volume": 29.09, "a": 8.488, "b": 20.327, "c": 12.557, "β": 131.24}}, {"method": "MS2", "program": "VASP 6.6.1", "values": {"volume": 26.29, "a": 8.321, "b": 19.522, "c": 12.157, "β": 131.8}}, {"method": "r²SCAN", "program": "our DFT code", "values": {"volume": 27.13, "a": 8.353, "b": 19.694, "c": 12.356, "β": 131.64}, "vCPU_hours": 2.5, "longest_run": "Our DFT code, r²SCAN single point with band energies (56 atoms, 8 k-points, bands at 42 k-points): 1.9 min on 16 vCPUs (AMD EPYC)"}, {"method": "r²SCAN", "program": "VASP 6.6.1", "values": {"volume": 27.14, "a": 8.371, "b": 19.679, "c": 12.369, "β": 131.77}}, {"method": "r²SCAN+D3", "program": "our DFT code", "values": {"volume": 25.77, "a": 8.183, "b": 19.417, "c": 12.068, "β": 131.19}, "vCPU_hours": 3.2, "longest_run": "Our DFT code, r²SCAN+D3 single point (56 atoms, 36 k-points): 2.4 min on 16 vCPUs (Intel Xeon)"}, {"method": "r²SCAN+D4", "program": "our DFT code", "values": {"volume": 26.1, "a": 8.228, "b": 19.483, "c": 12.138, "β": 131.32}, "vCPU_hours": 2.8, "longest_run": "Our DFT code, r²SCAN+D4 single point with band energies (56 atoms, 8 k-points, bands at 44 k-points): 3.1 min on 16 vCPUs (AMD EPYC)"}, {"method": "r²SCAN+rVV10", "program": "our DFT code", "values": {"volume": 25.82, "a": 8.183, "b": 19.437, "c": 12.074, "β": 131.16}, "vCPU_hours": 2.3, "longest_run": "Our DFT code, r²SCAN+rVV10 relaxation (56 atoms, 8 k-points, 9 steps): 83 s on 16 vCPUs (AMD EPYC)"}, {"method": "r²SCAN-L", "program": "VASP 6.6.1", "values": {"volume": 27.22, "a": 8.355, "b": 19.755, "c": 12.356, "β": 131.63}}, {"method": "SCAN", "program": "VASP 6.6.1", "values": {"volume": 26.53, "a": 8.332, "b": 19.592, "c": 12.211, "β": 131.82}}], "hybrid functionals": [{"method": "B3LYP", "program": "our DFT code", "caution": "Some of these results are doubtful; see the notes after them.", "values": {"volume": 33.09, "a": 9.279, "b": 20.912, "c": 13.466, "β": 134.83}, "vCPU_hours": 9.7, "longest_run": "Our DFT code, B3LYP relaxation (56 atoms, 4 k-points, 12 steps): 7.3 min on 32 vCPUs (Intel Xeon)"}, {"method": "HSE06", "program": "our DFT code", "values": {"volume": 27.9, "a": 8.502, "b": 19.807, "c": 12.553, "β": 132.35}, "vCPU_hours": 9.0, "longest_run": "Our DFT code, HSE06 single point with band energies (56 atoms, 4 k-points, bands at 4 k-points): 5.7 min on 32 vCPUs (AMD EPYC)"}, {"method": "HSE06+D3", "program": "our DFT code", "values": {"volume": 24.11, "a": 8, "b": 19.044, "c": 11.711, "β": 130.83}, "vCPU_hours": 9.1, "longest_run": "Our DFT code, HSE06+D3 relaxation (56 atoms, 4 k-points, 10 steps): 8.7 min on 32 vCPUs (Intel Xeon)"}, {"method": "HSEsol", "program": "our DFT code", "values": {"volume": 25.39, "a": 8.189, "b": 19.301, "c": 12.018, "β": 131.53}, "vCPU_hours": 53, "longest_run": "Our DFT code, HSEsol relaxation (56 atoms, 4 k-points, 15 steps): 71 min on 32 vCPUs (Intel Xeon)"}, {"method": "PBE0", "program": "our DFT code", "values": {"volume": 27.9, "a": 8.481, "b": 19.842, "c": 12.531, "β": 132.18}, "vCPU_hours": 9.2, "longest_run": "Our DFT code, PBE0 relaxation (56 atoms, 4 k-points, 10 steps): 8.4 min on 32 vCPUs (Intel Xeon)"}, {"method": "r²SCAN0", "program": "our DFT code", "values": {"volume": 27.41, "a": 8.329, "b": 19.844, "c": 12.374, "β": 131.36}, "vCPU_hours": 6.5, "longest_run": "Our DFT code, r²SCAN0 relaxation (56 atoms, 4 k-points, 11 steps): 4.8 min on 32 vCPUs (AMD EPYC)"}, {"method": "r²SCANh", "program": "our DFT code", "values": {"volume": 27.28, "a": 8.352, "b": 19.757, "c": 12.371, "β": 131.56}, "vCPU_hours": 7.5, "longest_run": "Our DFT code, r²SCANh relaxation (56 atoms, 4 k-points, 10 steps): 6.3 min on 32 vCPUs (Intel Xeon)"}]}, "without_a_value": [{"methods": ["HSE06 in VASP"], "why": "It gave no result. It was stopped before it finished."}, {"methods": ["r²SCAN in ABINIT"], "why": "It gave no result. Our own script stopped ABINIT's run of band energies, because its log had been silent for 30 minutes. But ABINIT logs only the first k-point of such a run, so it was probably still working. That is listed as an error, though the stop was ours."}, {"methods": ["OFR2 in VASP"], "why": "Our set-up doesn't run it."}], "notes_on_the_results": {"notes_on_several_methods": [{"methods": ["BLYP", "revPBE", "RPBE", "LAK", "B3LYP"], "note": "Its relaxation moved far from the starting structure, so its bonding may differ from the real crystal's."}]}}